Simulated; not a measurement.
{"formula": "C14H20N2O", "space_group": "P-1", "property": "Bader charges", "method": {"name": "r²SCAN+rVV10, with Bader's analysis of the density", "program": "our DFT code", "known_error": "In our tests on over 100 crystals, our DFT code's and VASP's mean charges of an element differed by 0.01 e in the median, and by about 0.3 e at most, in perchlorates, where our DFT code's match a calculation with all the electrons."}, "notes": ["Sites are numbered by element in the order of the structure's list, and are given only where an element's atoms differ by 0.05 e or more.", "A Bader charge is not an oxidation state: in a salt it's usually smaller, and in an alloy it also counts how the atoms share the space.", "Our own script averages the atoms' charges, and gives any maximum of the density on a bond between two like atoms of a non-metal or metalloid to those atoms.", "The remaining notes are on the crystal's structure and ground state.", "In a crystal of molecules, the gap in r²SCAN+rVV10 was typically 35 to 45% narrower than by G₀W₀ in our tests."], "values": {"mean_charges_e": {"C": 0.18, "H": 0.02, "O": -1.25, "N": -0.8}, "charges_of_unlike_sites_e": {"C1": 0.31, "C2": 0.03, "C3": -0.02, "C4": 0.03, "C5": 0.01, "C6": 0.29, "C7": -0.02, "C8": 0.0, "C9": -0.01, "C10": 1.48, "C11": 0.01, "C12": 0.01, "C13": 0.01, "C14": 0.36, "H1": 0.0, "H2": 0.01, "H3": -0.01, "H4": 0.01, "H5": 0.03, "H6": 0.02, "H7": 0.04, "H8": 0.0, "H9": 0.03, "H10": 0.0, "H11": 0.01, "H12": 0.02, "H13": 0.0, "H14": 0.05, "H15": 0.02, "H16": 0.03, "H17": 0.0, "H18": 0.01, "H19": 0.02, "H20": 0.07, "N1": -0.68, "N2": -0.93}, "mean_basin_volumes_Å3": {"C": 7.8, "H": 6.6, "O": 18.5, "N": 10.8}}, "structure": {"cell": {"a": 6.371, "b": 9.823, "c": 9.659, "alpha": 85.7, "beta": 71.44, "gamma": 80.37}, "sites": [["C", "2i", 0, 0.2009, 0.2666], ["C", "2i", 0.0143, 0.6828, 0.8472], ["C", "2i", 0.0538, 0.274, 0.3863], ["C", "2i", 0.0508, 0.4252, 0.3299], ["C", "2i", 0.092, 0.8605, 0.1684], ["C", "2i", 0.1349, 0.9475, 0.2785], ["C", "2i", 0.1543, 0.4074, 0.1644], ["C", "2i", 0.1952, 0.5167, 0.6554], ["C", "2i", 0.2375, 0.5879, 0.7807], ["C", "2i", 0.283, 0.2008, 0.3844], ["C", "2i", 0.3255, 0.7883, 0.0846], ["C", "2i", 0.3549, 0.8732, 0.3049], ["C", "2i", 0.4355, 0.7487, 0.2044], ["C", "2i", 0.4895, 0.0159, 0.7347], ["H", "2i", -0.0146, 0.7844, 0.2274], ["H", "2i", 0.0095, 0.2785, 0.0451], ["H", "2i", -0.0056, 0.9606, 0.3807], ["H", "2i", 0.0061, 0.9237, 0.099], ["H", "2i", 0.0614, 0.7327, 0.503], ["H", "2i", 0.1331, 0.485, 0.3818], ["H", "2i", 0.1567, 0.8419, 0.6938], ["H", "2i", 0.1424, 0.5057, 0.1042], ["H", "2i", 0.2196, 0.4043, 0.6675], ["H", "2i", 0.2717, 0.5118, 0.8622], ["H", "2i", 0.3082, 0.5414, 0.5483], ["H", "2i", 0.3278, 0.3561, 0.131], ["H", "2i", 0.3226, 0.7003, 0.023], ["H", "2i", 0.3303, 0.8427, 0.419], ["H", "2i", 0.3786, 0.6452, 0.7405], ["H", "2i", 0.3729, 0.029, 0.8455], ["H", "2i", 0.3777, 0.6559, 0.2643], ["H", "2i", 0.3818, 0.2731, 0.8379], ["H", "2i", 0.4177, 0.861, 0.0069], ["H", "2i", 0.3977, 0.0138, 0.6572], ["O", "2i", 0.3909, 0.221, 0.4639], ["N", "2i", 0.1866, 0.0858, 0.2145], ["N", "2i", 0.3576, 0.1113, 0.272]], "relaxed_in": "r²SCAN+rVV10", "starting_structure": "a measured one from the Crystallography Open Database"}, "ground_state": {"method": "r²SCAN+rVV10", "program": "our DFT code", "energy_above_hull_meV_per_atom": 148, "magnetic_order": "none"}, "notes_on_the_results": {"notes": ["The remaining notes are on the crystal's structure and ground state.", "Its volume ends 6% smaller than in the measured structure from which it began. The calculation leaves out thermal and zero-point expansion."]}, "run_times": {"this_property": ["Our DFT code, r²SCAN+rVV10 single point with Bader charges (74 atoms, 84 k-points): 42 s on 16 vCPUs (AMD EPYC)."]}}